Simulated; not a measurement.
{"formula": "Tl3MoF7", "space_group": "Cm", "property": "a calculation that gave no result", "of": {"calculation": "magnetocrystalline anisotropy", "settings": {"functional": "r2SCAN", "self-consistent": false}}, "method": {"name": "magnetocrystalline anisotropy, for the crystal as relaxed in r²SCAN+U (U = 2.7 eV on Mo)", "program": "dft"}, "notes": ["The remaining notes are on the crystal's structure and ground state.", "The gap in r²SCAN+U may be too narrow, but a U on Mo or W can also open a gap in a crystal that is really a metal.", "r²SCAN+U can choose the wrong magnetic order, or give one to a crystal that really has none."], "caution": "The crystal's structure or ground state is in some doubt; see the notes after the results.", "structure": {"cell": {"a": 8.943, "b": 8.338, "c": 6.918, "beta": 127.79}, "sites": [["Tl", "2a", 0, 0, 0], ["Tl", "4b", 0.0115, 0.2661, 0.5783], ["Mo", "2a", 0.5547, 0, 0.1303], ["F", "2a", 0.3827, 0, 0.2315], ["F", "2a", 0.7245, 0, 1.0301], ["F", "2a", 0.8006, 0, 0.4823], ["F", "4b", 0.1171, 0.2706, 0.2609], ["F", "4b", 0.3815, 0.1448, 0.8443]], "relaxed_in": "r²SCAN+U (U = 2.7 eV on Mo)", "starting_structure": "a calculated one from the Alexandria database"}, "ground_state": {"method": "r²SCAN+U", "program": "dft", "energy_above_hull_meV_per_atom": 13, "magnetic_order": "ferromagnetic", "kind_of_order_is_decided_in_this_method": false}, "notes_on_the_results": {"notes": ["The anisotropy is not settled, since second variation couldn't be solved, and self-consistent runs alone aren't made for an order of so low a symmetry. The finest k-mesh has 48 points, with a smearing of 0.05 eV.", "The remaining notes are on the crystal's structure and ground state.", "The magnetic order is undecided, since the lowest states are too close to rank with confidence.", "The gap depends on the order: in r²SCAN+U and on the same k-points, another state, with opposed spins and no net moment, has a gap that is 0.22 eV wider."]}, "run_times": {"this_calculation": ["r²SCAN single point with force-theorem magnetic anisotropy, stopped by an error (11 atoms, 48 k-points, spin-polarised): 32 s on 16 vCPUs (Intel Xeon).", "r²SCAN single point (11 atoms, 48 k-points, spin-polarised): 37 s on 4 vCPUs (Intel Xeon).", "pymatgen, Ewald sums of magnetic dipoles: 2 s on 4 vCPUs (Intel Xeon).", "Together these used 11 vCPU-minutes."]}}